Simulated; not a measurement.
{"formula": "KCu2H3Se2O10", "space_group": "C2/m", "property": "surface energy and band edges", "of": {"face": "(1 1 -1)", "terminations": ["O (out of CuH3O2), with O at 0.78 Å beneath it as cut", "O, with CuH3O (out of CuH3O2) at 0.42 Å and O at 0.80 Å beneath it as cut"]}, "method": {"name": "r²SCAN on a slab", "program": "dft"}, "notes": ["The cut isn't flat, but goes round some atoms.", "The cut breaks 7.0 Cu–O (1.94 to 2.34 Å) and 4.7 K–O (2.72 Å) bonds per nm², besides 2.3 H···O (1.93 Å) hydrogen bonds, for the two new faces together.", "The slab's two sides differ, so its energy and stress are their means, and any pair of numbers is in the order of the terminations.", "The slab is bare and stoichiometric. A learned potential (PET-OMat) chose its cut.", "The remaining notes are on the crystal's structure and ground state.", "r²SCAN can choose the wrong magnetic order, or give one to a crystal that really has none."], "caution": "Some of these results are doubtful; see the notes after them.", "values": {"mean_surface_energy_J_per_m2": null, "ionisation_energy_eV": null, "electron_affinity_eV": null}, "structure": {"cell": {"a": 9.129, "b": 6.422, "c": 7.897, "beta": 117.76}, "sites": [["K", "2a", 0, 0, 0], ["Cu", "4f", 0.25, 0.25, 0.5], ["H", "2c", 0, 0, 0.5], ["H", "4i", 0.197, 0, 0.7066], ["Se", "4i", 0.4229, 0, 0.2119], ["O", "4i", 0.1508, 0, 0.5673], ["O", "4i", 0.3024, 0, 0.9829], ["O", "4i", 0.3134, 0, 0.329], ["O", "8j", 0.0412, 0.2876, 0.2709]], "relaxed_in": "r²SCAN", "starting_structure": "a calculated one from the Materials Cloud three-dimensional crystals database, as copied in the data set Massive Atomic Diversity", "slab": {"atoms": 90, "thickness_A": 24.0, "surface_cell": {"a": 5.58, "b": 7.74, "gamma": 98.3}}}, "ground_state": {"method": "r²SCAN", "program": "dft", "energy_above_hull_meV_per_atom": 0, "magnetic_order": "ferromagnetic", "kind_of_order_is_decided_in_this_method": false}, "notes_on_the_results": {"notes": ["As cut, the slab has an electric field inside, from a polar cut or from charge that passes between its sides, and it wasn't relaxed. Another termination of this face needn't have one. Such a field tilts a slab's levels, and makes its energy depend on its thickness. So its figures are unreliable, and none is given as a value.", "The remaining notes are on the crystal's structure and ground state.", "The magnetic order is undecided, since the lowest states are too close to rank with confidence.", "Without a U, the gap in r²SCAN of a compound with moments on an open d shell can be several times too narrow."], "on_the_method": {"known_error": "None applies, since it gives no value."}}, "run_times": {"this_property": ["The learned potential PET-OMat, first guess at the structure, which DFT may not use (18 atoms): 8 s on 4 vCPUs (Intel Xeon).", "The learned potential PET-OMat, screening and relaxations of candidate slabs, 5 runs (at most 96 atoms): from 88 s (1 face) to 12 min (12 faces) on 16 vCPUs (AMD EPYC), summing to 22 min.", "r²SCAN single point, 24 runs (spin-polarised): from 17 s (18 atoms, 96 k-points) to 12 min (72 atoms, 70 k-points, cell with vacuum) on 16 vCPUs, summing to 90 min.", "r²SCAN single point, 4 runs (18 atoms, spin-polarised): from 20 s (60 k-points) to 31 s (72 k-points) on 4 vCPUs (AMD EPYC), summing to 1.7 min.", "r²SCAN relaxation in a fixed cell, 5 runs (spin-polarised, cell with vacuum): from 81 s (72 atoms, 6 k-points, 6 steps) to 6.2 min (108 atoms, 12 k-points, 8 steps) on 16 vCPUs (AMD EPYC), summing to 18 min.", "r²SCAN single point with band energies, 2 runs (spin-polarised, cell with vacuum): 6.1 min (108 atoms, 18 k-points, bands at 22 k-points) and 9.8 min (72 atoms, 70 k-points, bands at 29 k-points) on 16 vCPUs (AMD EPYC).", "r²SCAN single point with band energies (18 atoms, 45 k-points, bands at 1 k-point, spin-polarised): 12 s on 4 vCPUs (AMD EPYC).", "HSE06 single point with band energies (18 atoms, 45 k-points, bands at 2 k-points, spin-polarised): 45 s on 16 vCPUs (AMD EPYC).", "HSE06 single point, 2 runs (spin-polarised, cell with vacuum): 6.3 min (54 atoms, 12 k-points) and 7.2 min (72 atoms, 6 k-points) on 16 vCPUs (AMD EPYC).", "Together these used 43 vCPU-hours.", "These runs were for 6 cuts of its faces together."]}}